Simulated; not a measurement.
{"formula": "Mg2Au2Ga3", "space_group": "C2/m", "property": "Bader charges", "method": {"name": "r²SCAN, with Bader's analysis of the density", "program": "our DFT code", "known_error": "In our tests on over 100 crystals, our DFT code's and VASP's mean charges of an element differed by 0.01 e in the median, and by about 0.3 e at most, in perchlorates, where our DFT code's match a calculation with all the electrons."}, "notes": ["A Bader charge is not an oxidation state: in a salt it's usually smaller, and in an alloy it also counts how the atoms share the space.", "Our own script averages the atoms' charges, and gives any maximum of the density on a bond between two like atoms of a non-metal or metalloid to those atoms.", "Electrons between the atoms, as in an electride, count as an atom's unless the density has a maximum there.", "The values leave out spin–orbit coupling."], "structure": {"cell": {"a": 9.62, "b": 4.175, "c": 6.896, "beta": 112.9}, "sites": [["Mg", "4i", 0.3422, 0, 0.1955], ["Au", "4i", 0.356, 0, 0.7816], ["Ga", "2a", 0, 0, 0], ["Ga", "4i", 0.1115, 0, 0.4457]], "relaxed_in": "r²SCAN", "starting_structure": "a calculated one from the Alexandria database"}, "values": {"mean_charges_e": {"Mg": 1.6, "Au": -1.73, "Ga": 0.09}, "mean_basin_volumes_Å3": {"Mg": 6.8, "Au": 29.4, "Ga": 18.5}}, "ground_state": {"method": "r²SCAN", "program": "our DFT code", "energy_above_hull_meV_per_atom": 67, "magnetic_order": "none"}, "run_times": {"this_property": ["Our DFT code, r²SCAN single point with Bader charges (7 atoms, 720 k-points): 12 s on 16 vCPUs (AMD EPYC)."]}}